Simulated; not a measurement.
{"formula": "K(NH3)2NH2", "space_group": "C222_1", "property": "refractive index and optical absorption", "method": {"name": "r²SCAN+rVV10 by independent particles, moved to HSE06's gap, without excitons, local fields, phonons or spin–orbit coupling", "program": "dft", "known_error": "In our tests on 54 crystals with direct gaps over 1.2 eV, it missed the refractive index measured below the gap by 3% on average, while Abbe numbers were about a quarter too high, and absorption near the edge was often only half the measured."}, "notes": ["Local fields would lower the index and the absorption most for light polarised perpendicular to its chains.", "The remaining notes are on the crystal's structure and ground state.", "The gap in r²SCAN+rVV10 is typically 20 to 30% too narrow, by our tests."], "structure": {"cell": {"a": 6.699, "b": 9.759, "c": 6.514}, "sites": [["K", "4b", 0, 0.0619, 0.25], ["N", "4a", 0.6783, 0, 0], ["N", "8c", 0.2307, 0.1799, 0.912], ["H", "8c", 0.0818, 0.4968, 0.8783], ["H", "8c", 0.1314, 0.3426, 0.4695], ["H", "8c", 0.2072, 0.2829, 0.9378], ["H", "8c", 0.2438, 0.1649, 0.7574]], "relaxed_in": "r²SCAN+rVV10", "starting_structure": "a calculated one from the Materials Project"}, "values": {"refractive_index_at_long_wavelengths": 1.57, "electronic_permittivity": 2.46, "refractive_index_at_589_nm": 1.59, "refractive_index_at_589_nm_by_polarisation": {"along a": 1.57, "along b": 1.64, "along c": 1.55}, "birefringence_at_long_wavelengths": 0.071, "birefringence_at_589_nm": 0.088, "abbe_number": 37, "onset_of_direct_absorption_at_1_per_μm_eV": 4.07, "onset_above_band_gap_eV": 0.06, "onset_of_direct_absorption_at_10_per_μm_eV": 6.55, "direct_absorption_at_589_nm_per_μm": 0, "efficiency_of_an_ideal_solar_cell_0.5_μm_thick_by_direct_absorption_percent": 0.0}, "ground_state": {"method": "r²SCAN+rVV10", "program": "dft", "energy_above_hull_meV_per_atom": 0, "magnetic_order": "none"}, "notes_on_the_results": {"notes": ["Every transition is moved up by 1.00 eV, which makes the least direct gap 4.04 eV, as in HSE06. The band gap in HSE06 is 4.01 eV, and without phonons nothing is absorbed between the two.", "The transition across r²SCAN+rVV10's least direct gap, at Γ, is allowed: its Kane energy 2|p|²/m is 1.38 eV, as a mean over polarisations (0.00 along a, 4.1 along b and 0.00 along c).", "Some polarisation reaches 1 per μm at 4.04 eV, and at 5.28 eV all of them do, a spread of 1.24 eV. By axis, it is first reached at 5.22 eV along a, 4.04 eV along b and 5.28 eV along c.", "Up to 11 eV, the mean ε₂, smoothed, has peaks of 1.6 at 7.2 eV and 2.1 at 9.3 eV.", "The onsets share the error of HSE06's gap. In our tests on crystals other than halides to which it gave 4 to 6 eV, HSE06 missed 14 measured band gaps by 0.4 eV on average, nearly always too narrow, and 28 edges of absorption by as much, either way."]}, "run_times": {"this_property": ["HSE06 single point with band energies (24 atoms, 36 k-points, bands at 4 k-points): 18 s on 16 vCPUs (AMD EPYC).", "r²SCAN+rVV10 single point with independent-particle optics, 2 runs (24 atoms, 72 k-points): 13 s (1 k-point for the optics, 34 empty bands) and 1.9 min (55 empty bands) on 4 vCPUs (AMD EPYC).", "Together these used 13 vCPU-minutes."]}}